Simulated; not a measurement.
{"formula": "Cs3Ag2PbBr9", "space_group": "P-3m1", "property": "relaxed structure and formation energy", "method": {"name": "r²SCAN+rVV10", "program": "our DFT code"}, "notes": ["A learned potential took the relaxation's first steps, and DFT finished it. No distortion of lower symmetry was looked for, except any that an order of spins or orbitals brings, so the crystal may be unstable against one.", "The values with spin–orbit coupling rest on a further run, with no atom moved. All the others leave it out. In our tests on six compounds, our DFT code and VASP differed by 0.01 eV per atom on average in the coupling's effect on the formation energy.", "The hull is built from a list of measured and predicted phases of these elements, in the same method. Most of those were relaxed by a learned potential and then loosely by DFT, which in a few left the potential's cell as it was.", "In our tests the cohesive energies of 22 transition metals missed by 0.4 eV per atom on average, and a compound carries its elements' errors in proportion.", "Without spin–orbit coupling, which lowers free atoms of Tl, Pb, Bi and Po, the cohesive energy is too high.", "The states at the Fermi level are averaged over about 0.1 eV.", "A label such as Cs1 counts that element's sites, in the structure's order.", "The formation energy is relative to bcc Cs, fcc Ag, fcc Pb and solid Br₂.", "Our list of phases has no other structure of this formula, so none was compared."], "caution": "Some of these results are doubtful; see the notes after them.", "structure": {"cell": {"a": 7.783, "c": 9.57}, "sites": [["Cs", "1a", 0, 0, 0], ["Cs", "2d", "1/3", "2/3", 0.3233], ["Ag", "2d", "1/3", "2/3", 0.8446], ["Pb", "1b", 0, 0, 0.5], ["Br", "3e", 0.5, 0, 0], ["Br", "6i", 0.1722, 0.8278, 0.6712]], "relaxed_in": "r²SCAN+rVV10", "before_relaxation": {"source": "a calculated one from the Alexandria database", "space_group": "P-3m1", "cell": {"a": 7.955, "c": 9.789}, "sites": [["Cs", "1a", 0, 0, 0], ["Cs", "2d", "1/3", "2/3", 0.3233], ["Ag", "2d", "1/3", "2/3", 0.8448], ["Pb", "1b", 0, 0, 0.5], ["Br", "3e", 0.5, 0, 0], ["Br", "6i", 0.1718, 0.8282, 0.6721]]}}, "values": {"formation_energy_eV_per_atom": -1.214, "energy_above_hull_meV_per_atom": 18, "cohesive_energy_eV_per_atom": 2.89, "band_gap_eV": 0.0, "states_at_fermi_level_per_eV_per_atom": 0.34, "unenhanced_sommerfeld_coefficient_mJ_per_K2_per_mol_of_atoms": 0.81, "density_g_per_cm3": 5.1, "volume_Å3_per_atom": 33.47, "magnetic_order": "none", "formation_energy_with_spin_orbit_eV_per_atom": -1.198, "band_gap_with_spin_orbit_eV": 0.0, "states_at_fermi_level_with_spin_orbit_per_eV_per_atom": 0.34, "dimensions_of_bonding": 3, "is_polar": false, "nearest_neighbours_Å": {"Ag–Br": 2.69, "Pb–Br": 2.84, "Cs–Br": 3.82}, "neighbours": {"Cs1": "12 Br (6 at 3.89 and 6 at 3.91 Å) [CsBr₁₂ cuboctahedron]", "Cs2": "12 Br (3 at 3.82, 6 at 3.89 and 3 at 3.98 Å) [CsBr₁₂ cuboctahedron]", "Ag": "6 Br (3 at 2.69 and 3 at 2.73 Å) [AgBr₆ octahedron]", "Pb": "6 Br at 2.84 Å [PbBr₆ octahedron]", "Br1": "2 Ag at 2.69 Å (180° apart) and 4 Cs (2 at 3.82 and 2 at 3.89 Å)", "Br2": "1 Ag at 2.73 Å, 1 Pb at 2.84 Å (Ag–Br–Pb 178°) and 4 Cs (2 at 3.89, 1 at 3.91 and 1 at 3.98 Å)"}, "lowest_mixture_of_other_formulas": [{"formula": "CsAgBr3", "space_group": "Pm-3m", "share_of_atoms": 0.667, "formation_energy_eV_per_atom": -1.103, "structure_is_from": "the Materials Project"}, {"formula": "CsPbBr3", "space_group": "Pnma", "share_of_atoms": 0.333, "formation_energy_eV_per_atom": -1.491, "structure_is_from": "the Materials Project"}], "energy_above_that_mixture_meV_per_atom": 18}, "notes_on_the_results": {"notes": ["Through its 6 Br, Ag shares corners with 3 Ag (Ag–Br–Ag 180°) and 3 Pb. Through its 6 Br, Pb shares corners with 6 Ag. That count leaves out Cs.", "No lower state came from starting with parallel or opposed spins.", "Its Fermi level lies about 0.9 eV below a gap of about 2.0 eV, with 2 holes between them for every 15 atoms.", "In our runs, under 1% of the halogen-rich crystals that began from a measured structure were metals without moments. So the real crystal may distort, split its valences or take moments, and have a gap, though HSE06 seldom opened one in such a metal's own structure."], "on_the_method": {"known_error": "On compounds with a large volume per atom in our tests, it missed measured formation enthalpies by 0.06 eV per atom and volumes by 1.7% on average. Its competing phases and elements may have used any of our builds. Put on one zero, their energies agreed within 0.13 meV per atom in nine of ten, but about one magnetic run in fifty ended in another state."}}, "run_times": {"relaxation_and_ground_state": ["The learned potential PET-MAD, first guess at the structure, which DFT may not use (15 atoms): 10 s on 4 vCPUs (Intel Xeon).", "Our DFT code, r²SCAN+rVV10 single point, 8 runs (15 atoms): from 9 s to 32 s (both of those: 36 k-points, spin-polarised, light settings) on 4 vCPUs, summing to 2.9 min.", "Our DFT code, r²SCAN+rVV10 single point, 5 runs: from 12 s (15 atoms, 243 k-points) to 20 s (30 atoms, 32 k-points, spin-polarised, light settings) on 16 vCPUs (Intel Xeon), summing to 82 s.", "Our DFT code, r²SCAN+rVV10 relaxation (15 atoms, 100 k-points, 5 steps): 10 s on 16 vCPUs (Intel Xeon).", "Our DFT code, r²SCAN+rVV10 single point with band energies (15 atoms, 100 k-points, bands at 84 k-points): 23 s on 16 vCPUs (Intel Xeon).", "Our DFT code, r²SCAN+rVV10 single point with density of states (15 atoms, 36 k-points, 288-point k-mesh for the density of states): 11 s on 16 vCPUs (Intel Xeon).", "Our DFT code, r²SCAN+rVV10+SOC single point with density of states (15 atoms, 36 k-points, 288-point k-mesh for the density of states): 29 s on 16 vCPUs (Intel Xeon).", "Together these used 54 vCPU-minutes."]}}